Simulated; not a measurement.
{"formula": "Cu2ZnSiSeS3", "space_group": "Cm", "property": "Pockels effect", "method": {"name": "r²SCAN perturbation theory for χ⁽²⁾, the Raman tensors, the Born charges and the vibrations at Γ, in a clamped cell at 0 K and at low optical frequency", "program": "The DFT code, with our own scripts for combining those by Veithen, Gonze and Ghosez's formula", "known_error": "In our tests on three crystals whose gaps in r²SCAN are under 1.5 eV, CdSe's r was 0.9 times the measured one, GaAs's 1.4 times, and CuCl's had the wrong sign."}, "notes": ["r is in Voigt's notation, with x along a, y along b and z normal to both. Symmetry gives the entries that aren't listed, and all change sign in the inverted crystal.", "Each largest value is over all polarisations of the light and directions of the field. The field's sense, which isn't given, is the one that makes r positive, and its parts' signs follow that.", "A field E changes the refractive index n by −n³rE/2.", "Copper's filled 3d levels lie too high in r²SCAN, which often makes the gap far too narrow, so the electrons' response may be several times too large.", "The electrons' and the ions' parts are given for the six largest entries only.", "The remaining notes are on the crystal's structure and ground state.", "r²SCAN puts Cu's and Ag's filled d levels too high, so such a compound's gap is typically 0.6 to 1.1 eV too narrow, and can close."], "structure": {"cell": {"a": 7.52, "b": 7.457, "c": 6.494, "beta": 125}, "sites": [["Cu", "4b", 0, 0.2341, 0], ["Zn", "2a", 0.4942, 0, 0.4802], ["Si", "2a", 0.9834, 0, 0.4815], ["Se", "2a", 0.3543, 0, 0.7406], ["S", "2a", 0.8759, 0, 0.7255], ["S", "4b", 0.3677, 0.2673, 0.2394]], "relaxed_in": "r²SCAN", "starting_structure": "a calculated one from the Open Quantum Materials Database"}, "values": {"largest_r_pm_per_V": 1.27, "largest_n3r_pm_per_V": 25.0, "largest_n3r_over_the_permittivity_along_the_field_pm_per_V": 2.63, "of_the_largest_r": {"light_polarised": "at θ = 46° from z and φ = 0° from x", "field": "at θ = 58° from z and φ = 0° from x", "electrons_part_pm_per_V": 0.72, "ions_part_pm_per_V": 0.55, "clamped_permittivity_along_the_field": 9.55, "vibrations_that_give_most": [{"frequency_cm-1": 274, "part_pm_per_V": 0.81, "kinetic_energy": "72% on S, 16% on Cu and 11% on Se"}, {"frequency_cm-1": 339, "part_pm_per_V": -0.35, "kinetic_energy": "75% on S and 15% on Si"}, {"frequency_cm-1": 436, "part_pm_per_V": 0.22, "kinetic_energy": "64% on Si and 32% on S"}]}, "r_pm_per_V": {"r51": -1.01, "r42": 0.96, "r13": -0.67, "r23": 0.4, "r33": -0.28, "r53": -0.2, "r31": -0.16, "r62": -0.12, "r11": 0.03, "r21": -0.03}, "electrons_parts_pm_per_V": {"r51": -0.49, "r42": 0.23, "r13": -0.51, "r23": 0.25, "r33": -0.36, "r53": -0.13}, "ions_parts_pm_per_V": {"r51": -0.52, "r42": 0.72, "r13": -0.16, "r23": 0.15, "r33": 0.08, "r53": -0.06}, "refractive_indices_for_light_polarised": {"along b": 2.622, "at θ = 79° from z and φ = 180° from x": 2.651, "at θ = 11° from z and φ = 0° from x": 2.722}}, "ground_state": {"method": "r²SCAN", "program": "dft", "energy_above_hull_meV_per_atom": 10, "magnetic_order": "none"}, "notes_on_the_results": {"notes": ["The electrons' response keeps r²SCAN's own gap, which is about 1.4 eV on its k-mesh, though a mesh can miss the band edges. The cell is clamped, as above its acoustic resonances, so the part that a piezoelectric strain adds is left out.", "The product n³r is largest for about the same light and field as r.", "The ratio of n³r to the clamped permittivity along the field is largest for about the same light and field as r."]}, "run_times": {"this_property": ["r²SCAN DFPT Raman tensors and χ⁽²⁾ with their ground state (8 atoms, 100 k-points, 448-point k-mesh for the density and further k-points of its own for the field's response): 11 min on 16 vCPUs (AMD EPYC).", "r²SCAN DFPT Γ-point phonons, permittivity and Born charges with their ground state (8 atoms, 147 k-points, further k-points of its own for the field's response): 67 s on 16 vCPUs (AMD EPYC).", "Together these used 3.2 vCPU-hours."]}}